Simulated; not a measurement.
{"reaction": "SnF4(PH3) → SnF4 + PH3", "what": "Loss of PH3 from tetrafluoro(phosphine)tin as a neutral molecule, in the gas", "ligands": {"PH3": "phosphine"}, "about": "Each species is calculated as one uncharged molecule in vacuum, in its lowest form found, whatever its form in a real solid, liquid or vapour. Molecules are chosen to fill series, and some have never been made.", "series": ["Loss of PH3 from MF4(PH3) as a neutral molecule, in the gas", "Loss of L from SnF4L as a neutral molecule, in the gas"], "method": {"program": "The DFT code, in Gaussian basis sets, with all electrons and scalar relativity (X2C).", "structures": "Shapes, conformers and spins were searched with the learned potential OrbMol-v2. The lowest few of each spin were then relaxed in PBE0-D3(BJ), which also gave the harmonic vibrations. That used x2c-TZVPPall on C and H, and the energies' basis on other atoms.", "energies": "Single points on those structures, each with a search for lower electronic states, in x2c-TZVPPall (quadruple zeta from K on) with added diffuse functions, and with no counterpoise correction. Open shells are unrestricted, and so is a singlet where that lowers it. Each species has the spin that is lowest in ωB97M-V, which is the main method. ωB97M(2) is a double hybrid.", "CCSD(T)": "On restricted Hartree–Fock orbitals, in x2c-TZVPPall, plus MP2's change on going to x2c-QZVPPall with added diffuse functions. Hf to Hg instead have cc-pwCVTZ-PP and cc-pwCVQZ-PP, with core potentials. The valence is correlated, with any shells just under it, and the rest is frozen. It isn't extrapolated to a complete basis.", "thermal_terms": "An ideal gas at 1 bar, of rigid rotors with PBE0-D3(BJ)'s unscaled harmonic vibrations. The entropy of modes under about 100 cm⁻¹ is damped by Grimme's formula. Only one conformer counts, so entropies and free energies of floppy molecules are rough. All the methods share these terms, and the spin–orbit shift.", "charges_and_bond_orders": "Intrinsic charges and spin populations come from the DFT code's own form of intrinsic atomic orbitals, and bond orders are Wiberg–Mayer indices in similar orbitals.", "spin_orbit_coupling": "Its shift is that of self-consistent two-component PBE0, in a triple-zeta basis with spin–orbit core potentials on heavy atoms. A light degenerate radical has its first-order lowering instead, and a free F, Cl or Br atom has its hydride's shift plus that lowering (an atom's from the DFT code's built-in PBE atom)."}, "check_against_measurements": "This reaction counts as unchecked, as the check had too few cases like it. On 25 measured binding enthalpies of neutral ligands (mostly CO on transition metals, and amines and ethers on group 13), ωB97M-V is off by a mean of 13 kJ/mol (12%), and misses the marks that were set beforehand.", "check_of_the_search": "Of 139 random reactions that were searched again, with 2.5 times the effort and other random starts, 0 of 263 species and 2 of 32 saddles came out over 4 kJ/mol lower. The largest fall in a barrier was 41 kJ/mol (13%). The reaction enthalpies moved by a mean of 0.1 kJ/mol (0.04%). That leaves out 1 whose repeat hadn't ended.", "products_less_reactants": {"enthalpy_at_298_K_kJ_per_mol": {"ωB97M-V": 51.8, "PBE0-D3(BJ)": 58.4, "r²SCAN-D4": 60.9, "ωB97M(2)": 52.1, "CCSD(T)": 48.8}, "agreement": "The 5 values agree on its sign. They span 12 kJ/mol, or 23% of ωB97M-V's.", "its_parts_kJ_per_mol": {"ωB97M-V electronic energy": 58.8, "spin–orbit shift": 0.0, "PBE0-D3(BJ) zero-point energy": -7.5, "heating to 298 K": 0.5}, "PBE0-D3(BJ)_entropy_at_298_K_J_per_mol_K": 129, "ωB97M-V_Gibbs_energy_at_1_bar_kJ_per_mol": {"298 K": 13, "500 K": -14, "700 K": -41}, "D3(BJ)_dispersion's_part_of_PBE0's_value_kJ_per_mol": 8.4}, "the_broken_bond_in_PBE0-D3(BJ)": {"ligand": "PH3", "distances_Å": {"Sn–P": 2.71}, "bond_order": 0.46, "relaxed_force_constant_N_per_m": 56, "ligand's_intrinsic_charge_e": 0.32, "ligand's_Bader_charge_e": 0.24, "electronic_energy_to_part_the_unrelaxed_fragments_kJ_per_mol": 107, "their_relaxation_afterwards_kJ_per_mol": {"the rest": -32, "the ligand": -10}}, "ceilings_on_the_rate": {"method": "A rough ceiling, as no path was searched: the equilibrium constant, times the rate at which the two products would rejoin if every collision of hard spheres 5 Å across did so, and at most kT/h. A barrier to rejoining, a change of spin or the need to line up makes the real rate lower, perhaps by powers of ten. It's the forward rate alone, in the high-pressure limit, so a small molecule at a reactor's pressure can be far slower, and a surface far faster. The rates aren't checked against measurements, and an error of 10 kJ/mol changes one 8-fold at 300 °C. The methods share their entropies, whose error can be tenfold too, and isn't in the spread.", "200 °C": {"log10_of_the_rate_per_s": {"ωB97M-V": 11.0, "PBE0-D3(BJ)": 10.3, "r²SCAN-D4": 10.0, "ωB97M(2)": 11.0, "CCSD(T)": 11.4}, "spread_across_methods_in_powers_of_ten": 1.3, "in_ωB97M-V": {"set_by": "the products' parting", "ΔH_kJ_per_mol": 49, "log10_of_the_prefactor_of_exp(−ΔH/RT)_per_s": 16.5}}, "300 °C": {"log10_of_the_rate_per_s": {"ωB97M-V": 12.0, "PBE0-D3(BJ)": 11.4, "r²SCAN-D4": 11.2, "ωB97M(2)": 12.0, "CCSD(T)": 12.3}, "spread_across_methods_in_powers_of_ten": 1.1, "in_ωB97M-V": {"set_by": "the products' parting", "ΔH_kJ_per_mol": 48, "log10_of_the_prefactor_of_exp(−ΔH/RT)_per_s": 16.3}}, "400 °C": {"log10_of_the_rate_per_s": {"ωB97M-V": 12.7, "PBE0-D3(BJ)": 12.2, "r²SCAN-D4": 12.0, "ωB97M(2)": 12.7, "CCSD(T)": 12.9}, "spread_across_methods_in_powers_of_ten": 0.9, "in_ωB97M-V": {"set_by": "the products' parting", "ΔH_kJ_per_mol": 46, "log10_of_the_prefactor_of_exp(−ΔH/RT)_per_s": 16.3}}}, "species": [{"species": "SnF4(PH3)", "name": "tetrafluoro(phosphine)tin", "formula": "H3F4PSn", "spin": "singlet", "starts_relaxed": {"by the learned potential": 32, "by DFT, until clearly higher": 2}, "in_PBE0-D3(BJ)": {"bonds_to_the_centre": [{"ligand": "F", "count": 1, "distances_Å": {"Sn–F": 1.892}, "bond_order": 0.63, "relaxed_force_constant_N_per_m": 411, "ligand's_intrinsic_charge_e": -0.58}, {"ligand": "F", "count": 3, "distances_Å": {"Sn–F": 1.909}, "bond_order": 0.58, "relaxed_force_constant_N_per_m": 357, "ligand's_intrinsic_charge_e": -0.6}, {"ligand": "PH3", "count": 1, "distances_Å": {"Sn–P": 2.71}, "bond_order": 0.46, "relaxed_force_constant_N_per_m": 56, "ligand's_intrinsic_charge_e": 0.32}], "angles_degrees": {"F–Sn–F": [99, 117, 118], "F–Sn–P": [81, 180]}, "centre's_charge_e": {"intrinsic": 2.06, "Bader": 2.64}, "dipole_moment_D": 6.33, "highest_filled_level_eV": -9.66, "orbital_gap_eV": 7.24, "zero_point_energy_kJ_per_mol": 91.5, "entropy_at_298_K_J_per_mol_K": 406, "strongest_harmonic_infrared_bands_[cm⁻¹,km/mol]": [[202, 53], [214, 94], [641, 201], [654, 106], [967, 62]], "atoms_Å": "Sn 0.000 0.000 0.000; F -0.674 -0.109 -1.764; F 1.487 -1.185 -0.170; F -1.530 -0.636 0.949; F 0.367 1.872 0.068; P 0.965 0.157 2.528; H 2.282 0.622 2.688; H 1.019 -1.034 3.273; H 0.285 0.994 3.430"}}, {"species": "SnF4", "name": "tin tetrafluoride", "formula": "F4Sn", "spin": "singlet", "starts_relaxed": {"by the learned potential": 16, "by DFT, until clearly higher": 3}, "in_PBE0-D3(BJ)": {"bonds_to_the_centre": [{"ligand": "F", "count": 4, "distances_Å": {"Sn–F": 1.878}, "bond_order": 0.66, "relaxed_force_constant_N_per_m": 445, "ligand's_intrinsic_charge_e": -0.56}], "angles_degrees": {"F–Sn–F": [109, 110]}, "centre's_charge_e": {"intrinsic": 2.25, "Bader": 2.73}, "dipole_moment_D": 0.01, "highest_filled_level_eV": -12.44, "orbital_gap_eV": 8.8, "zero_point_energy_kJ_per_mol": 21.2, "entropy_at_298_K_J_per_mol_K": 325, "strongest_harmonic_infrared_bands_[cm⁻¹,km/mol]": [[183, 129], [686, 277]], "atoms_Å": "Sn 0.000 0.000 0.000; F -1.340 -0.125 -1.311; F -0.674 0.909 1.499; F 1.472 0.939 -0.695; F 0.541 -1.726 0.506"}}, {"species": "PH3", "name": "phosphine", "formula": "H3P", "smiles": "P", "spin": "singlet"}], "run_times": ["search over shapes, conformers and spins, with the learned potential OrbMol-v2, 3 runs (4 to 9 atoms): 8 to 52 s each on 4 vCPUs (AMD EPYC).", "PBE0-D3(BJ) relaxations and vibrations, in the DFT code, 3 runs (4 to 9 atoms): 8 to 359 s each on 4 vCPUs (AMD EPYC).", "single points in four functionals, with PBE0's charges and bond orders, in the DFT code, 3 runs (4 to 9 atoms): 8 to 102 s each on 4 vCPUs (AMD EPYC).", "PBE0 single points without and with spin–orbit coupling, in the DFT code, 3 runs (4 to 9 atoms): 3 to 11 s each on 4 vCPUs (AMD EPYC).", "CCSD(T) in a triple-zeta basis, and MP2 in a quadruple-zeta one, in the DFT code (9 atoms): 54 s on 16 vCPUs (AMD EPYC).", "CCSD(T) in a triple-zeta basis, and MP2 in a quadruple-zeta one, in the DFT code (5 atoms): 23 s on 8 vCPUs (AMD EPYC).", "CCSD(T) in a triple-zeta basis, and MP2 in a quadruple-zeta one, in the DFT code (4 atoms): 4 s on 4 vCPUs (AMD EPYC).", "PBE0-D3(BJ) single points of the two unrelaxed fragments, in the DFT code (5 atoms): 12 s on 4 vCPUs (AMD EPYC)."]}